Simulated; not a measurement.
{"formula": "NaLaHgF6", "space_group": "P3", "property": "spin–orbit splittings at the band edges", "method": {"name": "r²SCAN with spin–orbit coupling", "program": "dft", "known_error": "In our tests on 11 semiconductors with no atom heavier than tellurium, r²SCAN's split-off energies were typically 5% under the measured ones (in Carrier and Wei, arXiv:cond-mat/0403409), while its gaps are usually too narrow, and its spin splittings have had only one test against measurement (Sakano et al., arXiv:1205.3005)."}, "notes": ["The bands, and so the gap, were made self-consistent with spin–orbit coupling, with no atom moved.", "The remaining notes are on the crystal's structure and ground state.", "The gap of a halide in r²SCAN is typically 25 to 35% too narrow, by our tests.", "With spin–orbit coupling a gap in r²SCAN is usually too narrow, so it needn't be nearer the real one than the gap without."], "values": {"r²SCAN_gap_without_the_coupling_eV": 3.99, "r²SCAN_gap_with_the_coupling_eV": 3.8, "valence_top_at": "A", "conduction_bottom_at": "Γ", "valence_spin_splitting_meV": 0, "valence_spin_splitting_coefficient_α_eV_Å": "under 0.05", "conduction_spin_splitting_meV": 0, "conduction_spin_splitting_coefficient_α_eV_Å": "under 0.05"}, "structure": {"cell": {"a": 6.066, "c": 3.804}, "sites": [["Na", "1a", 0, 0, 0], ["La", "1b", "1/3", "2/3", 0.3098], ["Hg", "1c", "2/3", "1/3", 0.7931], ["F", "3d", 0.0831, 0.3924, 0.8071], ["F", "3d", 0.3747, 0.2923, 0.2965]], "relaxed_in": "r²SCAN", "starting_structure": "a guess, made by putting other elements into another crystal's structure, and relaxing or resizing it with learned potentials"}, "ground_state": {"method": "r²SCAN", "program": "dft", "energy_above_hull_meV_per_atom": 0, "magnetic_order": "none"}, "notes_on_the_results": {"notes": ["Without the coupling, neither edge is a threefold level that lies clear of the other bands, so no split-off energy is given.", "Spins at the valence edge: the band's two branches lie within 1 meV of each other. Near A they have no splitting that is linear in k, or one with a coefficient under 0.05 eV Å. The fit gives about 0.011, which is too small to be resolved here.", "Spins at the conduction edge: the band's two branches lie within 1 meV of each other. Near Γ they have no splitting that is linear in k, or one with a coefficient under 0.05 eV Å."]}, "run_times": {"this_property": ["r²SCAN+SOC single point with band energies (9 atoms, 72 k-points, with a search for the band edges over many further k-points): 8 s on 16 vCPUs (AMD EPYC)."]}}